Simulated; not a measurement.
{"formula": "Sn2Te3", "space_group": "Pnma", "property": "spin–orbit splittings at the band edges", "method": {"name": "r²SCAN with spin–orbit coupling", "program": "dft", "known_error": "In our tests on 11 semiconductors with no atom heavier than tellurium, r²SCAN's split-off energies were typically 5% under the measured ones (in Carrier and Wei, arXiv:cond-mat/0403409), while its gaps are usually too narrow, and its spin splittings have had only one test against measurement (Sakano et al., arXiv:1205.3005)."}, "notes": ["The bands, and so the gap, were made self-consistent with spin–orbit coupling, with no atom moved.", "The crystal has an inversion, which with time reversal keeps every level twofold, so no band's spins are split.", "Coordinates of k are in the reciprocal axes of the conventional cell."], "caution": "The crystal's structure or ground state is in some doubt; see the notes after the results.", "values": {"r²SCAN_gap_without_the_coupling_eV": 0.26, "r²SCAN_gap_with_the_coupling_eV": 0.25, "valence_top_at": "near k = (0.25, 0, 0.48)", "conduction_bottom_at": "near k = (0.25, 0, 0)", "valence_spin_splitting_meV": 0, "valence_spin_splitting_coefficient_α_eV_Å": 0, "conduction_spin_splitting_meV": 0, "conduction_spin_splitting_coefficient_α_eV_Å": 0}, "structure": {"cell": {"a": 17.689, "b": 8.195, "c": 4.666}, "sites": [["Sn", "8d", 0.1102, 0.0194, 0.2353], ["Te", "4c", 0.0393, 0.25, 0.8097], ["Te", "4c", 0.2296, 0.25, 1.0042], ["Te", "4c", 0.3697, 0.25, 0.297]], "relaxed_in": "r²SCAN+rVV10", "starting_structure": "a calculated one from the Open Quantum Materials Database"}, "ground_state": {"method": "r²SCAN+rVV10", "program": "dft", "energy_above_hull_meV_per_atom": 103, "magnetic_order": "none"}, "notes_on_the_results": {"notes": ["Without the coupling, neither edge is a threefold level that lies clear of the other bands, so no split-off energy is given.", "The remaining notes are on the crystal's structure and ground state.", "Another structure of this formula, one from Alexandria in space group R-3m, lies 102 meV per atom below the crystal.", "The ground state's band edges weren't searched for again with spin–orbit coupling, so its gap with that may be too wide.", "In r²SCAN+rVV10, a gap as narrow as this crystal's is often half the real one, or less."]}, "run_times": {"this_property": ["r²SCAN single point, 2 runs (20 atoms): 27 s (18 k-points) and 68 s (64 k-points) on 4 vCPUs (Intel Xeon).", "r²SCAN single point with band energies, 6 runs (20 atoms, 36 k-points): from 7 s (bands at 10 k-points) to 43 s (bands at 66 k-points) on 16 vCPUs, summing to 1.7 min.", "r²SCAN+SOC single point with band energies (20 atoms, 24 k-points, with a search for the band edges over many further k-points): 32 s on 16 vCPUs (AMD EPYC).", "Together these used 43 vCPU-minutes."]}}